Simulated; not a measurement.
{"formula": "Cd5Te4S", "space_group": "R3m", "property": "effective masses", "method": {"name": "r²SCAN+rVV10 without spin–orbit coupling or phonons, as the bare bands' conductivity masses, averaged over each edge's carriers at 300 K", "program": "The DFT code and BoltzTraP2 26.3.1", "known_error": "In our tests against HSE06 with spin–orbit coupling, r²SCAN's mean masses were 8% off for the electrons of 12 semiconductors and 13% off for the holes of nine, which were mostly too light."}, "notes": ["A carrier's mass is the harmonic mean over directions.", "The distance to the next band is the least at one k-point, among the states within 0.1 eV of the edge.", "Spin–orbit coupling on its heavy atoms can change the masses markedly.", "Spin–orbit coupling splits a degenerate valence top, and can make the holes' density-of-states mass lighter.", "The remaining notes are on the crystal's structure and ground state.", "Without spin–orbit coupling, a narrow gap in r²SCAN+rVV10 of a compound of Sb, Te, Hg or Tl can be too wide as well as too narrow.", "With spin–orbit coupling a gap in r²SCAN+rVV10 is usually too narrow, so it needn't be nearer the real one than the gap without."], "structure": {"cell": {"a": 4.513, "c": 55.361}, "sites": [["Cd", "3a", 0, 0, 0], ["Cd", "3a", 0, 0, 0.1949], ["Cd", "3a", 0, 0, 0.3898], ["Cd", "3a", 0, 0, 0.5974], ["Cd", "3a", 0, 0, 0.7923], ["Te", "3a", 0, 0, 0.1441], ["Te", "3a", 0, 0, 0.5466], ["Te", "3a", 0, 0, 0.7416], ["Te", "3a", 0, 0, 0.949], ["S", "3a", 0, 0, 0.3441]], "relaxed_in": "r²SCAN+rVV10", "starting_structure": "a calculated one from the Materials Project"}, "values": {"electron_mass_mₑ": 0.13, "electron_masses_by_direction_mₑ": {"in the ab plane": 0.13, "along c": 0.12}, "electron_density_of_states_mass_mₑ": 0.12, "effective_density_of_conduction_states_at_300_K_per_cm3": 1e+18, "conduction_bottom_at": "Γ", "distance_to_the_next_conduction_band_eV": 1.19, "hole_mass_mₑ": 0.74, "hole_masses_by_direction_mₑ": {"in the ab plane": 0.51, "along c": 8.2}, "hole_density_of_states_mass_mₑ": 1.4, "effective_density_of_valence_states_at_300_K_per_cm3": 4.3e+19, "valence_top_at": "Γ", "distance_to_the_next_valence_band_eV": 0.0}, "ground_state": {"method": "r²SCAN+rVV10", "program": "dft", "energy_above_hull_meV_per_atom": 31, "magnetic_order": "none"}, "notes_on_the_results": {"notes": ["Two bands meet at the valence top."]}, "run_times": {"this_property": ["r²SCAN+rVV10 single point with band energies (10 atoms, 100 k-points, bands at 24 k-points): 26 s on 4 vCPUs (AMD EPYC).", "r²SCAN+rVV10 single point with band energies, 5 runs (10 atoms, 100 k-points): from 10 s (bands at 56 k-points) to 32 s (bands at 320 k-points) on 16 vCPUs (AMD EPYC), summing to 2.0 min.", "BoltzTraP2, band interpolation and Boltzmann transport (10 atoms, 8 bands, 299 irreducible k-points): 10 s on 4 vCPUs (Intel Xeon).", "Together these used 34 vCPU-minutes."]}}